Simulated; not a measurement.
{"formula": "Ta5Ga3", "space_group": "I4/mcm", "property": "thermal expansion", "method": {"name": "the quasi-harmonic approximation to first order (Grüneisen's relation), by finite displacements in r²SCAN", "program": "The DFT code for the forces and stresses, with our own scripts for the phonons and their sums", "known_error": "In our test of r²SCAN on 24 metals, mostly elements, the mean coefficient near 300 K was typically 10% from the measured one, and nine in ten were within 27%, while along an axis r²SCAN and PBEsol differed by up to 7 × 10⁻⁶/K in seven metals, and by 17 in a layered one."}, "notes": ["The phonons are frozen waves at one special wavevector, in a supercell of 32 atoms, with the crystal pulled and pushed by up to 0.8%.", "The modes and the stiffness are kept as at 0 K, so above 300 K a real crystal's coefficient usually rises further than these do.", "The full quasi-harmonic approximation, which lets the crystal soften as it swells and here, as a simplification, takes each frequency as a straight line in the strain, is no surer than the first order.", "In our test, a finer set of wavevectors typically moved the Grüneisen parameter of a group of modes by under 0.1, but by up to 0.4, and its mean frequency by up to 6%.", "The listed modes are at the volume of 0 K, and their Grüneisen parameters are for pressure from all sides. A single mode's is less sure than a group's, above all at a low frequency.", "In a metal the axes are much less sure than their mean.", "Left out are defects, melting and other changes of phase, and any anharmonicity beyond the modes' shift with strain.", "A mean coefficient is over the directions, and at one temperature unless a range is named. The bulk moduli are Reuss's bound. Those at 0 and 300 K are the static lattice's at those temperatures' volumes, so they have only the softening that comes from swelling. The modes are grouped by frequency, and their Grüneisen parameters are weighted by heat capacity. Those, the thermal pressures and any compliances are at the volume of 0 K with zero-point motion, and the mean coefficient is the thermal pressure over three times the modulus there.", "Wavevectors q are in the reciprocal axes of the conventional cell. After ≡ comes the shortest equivalent one.", "The values leave out spin–orbit coupling."], "structure": {"cell": {"a": 10.207, "c": 5.095}, "sites": [["Ta", "4b", 0, 0.5, 0.25], ["Ta", "16k", 0.0756, 0.2215, 0], ["Ga", "4a", 0, 0, 0.25], ["Ga", "8h", 0.1654, 0.6654, 0]], "relaxed_in": "r²SCAN", "starting_structure": "a calculated one from the Materials Project"}, "values": {"mean_linear_expansion_at_300_K_1e-6_per_K": 7.4, "expansion_by_axis_at_300_K_1e-6_per_K": {"a": 6.2, "b": 6.2, "c": 9.7}, "thermal_pressure_by_axis_at_300_K_MPa_per_K": {"a": 4.1, "b": 4.1, "c": 4.5}, "compliances_at_0_K_per_TPa": {"S11 + S12": 2.35, "S13": -0.76, "S33": 3.53}, "mean_linear_expansion_by_temperature_1e-6_per_K": {"100 K": 5.3, "200 K": 6.9, "300 K": 7.4, "400 K": 7.6, "500 K": 7.7, "700 K": 7.8, "1000 K": 7.9, "1300 K": 8.0}, "mean_linear_expansion_from_300_to_1000_K_1e-6_per_K": 7.7, "fully_quasi_harmonic_expansion_at_300_K_1e-6_per_K": 7.7, "electrons_part_of_expansion_1e-6_per_K": 0.1, "mean_gruneisen_parameter_at_300_K": 1.78, "mean_frequency_by_third_of_the_modes_cm-1": {"lowest": 87, "middle": 142, "highest": 236}, "gruneisen_parameter_by_third_of_the_modes": {"lowest": 2.0, "middle": 1.8, "highest": 1.6}, "part_of_mean_expansion_by_third_of_the_modes_1e-6_per_K": {"lowest": 2.8, "middle": 2.4, "highest": 2.1}, "thermal_pressure_at_300_K_MPa_per_K": 4.3, "zero_point_swelling_percent_of_volume": 0.25, "volume_at_300_K_Å3_per_atom": 16.71, "density_at_300_K_g_per_cm3": 13.84, "static_bulk_modulus_GPa": 194, "bulk_modulus_at_0_K_GPa": 193, "bulk_modulus_at_300_K_GPa": 190, "heat_capacity_at_constant_pressure_at_300_K_J_per_K_mol_atoms": 24.3, "specific_heat_at_300_K_J_per_g_K": 0.175, "electrons_part_of_heat_capacity_J_per_K_mol_atoms": 0.4, "calculated_wavevectors": [{"at": "q = (0, 0, 1) ≡ (1, 0, 0)", "modes_as_cm-1_and_gruneisen_parameter": [[55, 1.3], [55, 1.2], [59, 2.3], [72, 2.4], [72, 2.4], [78, 1.6], [78, 1.6], [86, 2.0], [86, 2.0], [94, 2.8], [94, 2.8], [103, 2.5], [105, 1.4], [109, 1.7], [122, 1.9], [123, 1.8], [123, 1.8], [126, 1.5], [126, 1.5], [127, 2.0], [128, 2.3], [129, 1.4], [132, 1.4], [132, 1.4], [135, 1.8], [138, 1.7], [138, 1.7], [154, 2.1], [163, 1.6], [171, 1.94], [171, 1.94], [173, 1.96], [181, 2.15], [187, 1.39], [215, 1.39], [223, 1.46], [223, 1.46], [231, 1.59], [231, 1.59], [235, 1.68], [236, 1.58], [240, 1.5], [245, 1.74], [245, 1.74], [259, 1.67], [259, 1.67], [270, 1.61], [296, 1.7]]}]}, "ground_state": {"method": "r²SCAN", "program": "dft", "energy_above_hull_meV_per_atom": 14, "magnetic_order": "none"}, "notes_on_the_results": {"notes": ["The wavevectors were chosen by the learned potentials PET-OMAD and PET-MAD, which give 7.2 and 6.6 × 10⁻⁶/K for the mean coefficient at 300 K, on structures that the potentials relaxed and DFT didn't. In our tests such a set typically missed a denser one's mean coefficient by 1%, and one time in ten by 4%, and an axis by three times as much.", "No mode at these wavevectors has a negative Grüneisen parameter.", "In DFT the crystal has no imaginary mode at the wavevectors that were calculated for these numbers, near the volume that zero-point motion gives it. The electrons are smeared by 0.25 eV, which can hide an instability that comes from states near the Fermi level. The crystal is stable throughout the zone in the learned potentials PET-OMAD, PET-MAD and PET-OMat, on structures that the potentials relaxed and DFT didn't.", "A separate calculation of its harmonic spectrum, by frozen waves, found no imaginary mode at its own wavevectors."]}, "run_times": {"this_property": ["The learned potential PET-OMAD, relaxation, and quasi-harmonic phonons in supercells (16-atom unit cell): 2.0 min on 4 vCPUs (Intel Xeon).", "The learned potential PET-MAD, relaxation, and quasi-harmonic phonons in supercells (16-atom unit cell): 3.0 min on 4 vCPUs (Intel Xeon).", "The learned potential PET-OMat, relaxation, and quasi-harmonic phonons in supercells (16-atom unit cell): 2.0 min on 4 vCPUs (Intel Xeon).", "r²SCAN single point, 16 runs (16 atoms, 160 k-points): 29 to 57 s each on 4 vCPUs (Intel Xeon), summing to 12 min.", "r²SCAN single point, 20 runs (32 atoms, 60 k-points): 26 to 57 s each on 16 vCPUs, summing to 12 min.", "Together these used 4.5 vCPU-hours."]}}